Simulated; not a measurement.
{"formula": "Cs2Cu2TiSe4", "space_group": "P4_2/mcm", "property": "lattice thermal conductivity", "of": {"temperature_K": 600}, "method": {"name": "the phonons' Boltzmann equation with three-phonon, four-phonon and isotope scattering, and wave-like tunnelling between branches, on forces from r²SCAN+rVV10", "program": "The DFT code, phono3py 4.13 and FourPhonon 1.3, with our own scripts for the force constants", "known_error": "In our tests near 300 K, some in PBEsol, crystals that were too anharmonic for this method or had imaginary modes came out at 0.3 to 4 times the measured value."}, "notes": ["Wavevectors q are in the reciprocal axes of the conventional cell.", "The remaining notes are on the crystal's structure and ground state.", "r²SCAN+rVV10 puts Cu's and Ag's filled d levels too high, so such a compound's gap is typically 0.6 to 1.1 eV too narrow, and can close."], "caution": "Some of these results are doubtful; see the notes after them.", "values": {"conductivity_W_per_m_K": null}, "structure": {"cell": {"a": 5.815, "c": 14.292}, "sites": [["Cs", "4i", 0.2592, 0.2592, 0], ["Cu", "4e", 0, 0.5, 0.25], ["Ti", "2b", 0, 0, 0.25], ["Se", "8o", 0.242, 0.242, 0.3439]], "relaxed_in": "r²SCAN+rVV10", "starting_structure": "a measured one from the Crystallography Open Database"}, "ground_state": {"method": "r²SCAN+rVV10", "program": "dft", "energy_above_hull_meV_per_atom": 0, "magnetic_order": "none"}, "notes_on_the_results": {"notes": ["The conductivity isn't settled, since in displacements as large as thermal motion's at 600 K the cubic forces are 30.9% of the harmonic ones, and we trust force constants of the lattice at rest only up to 30%. Its phonons' widths are on average 6.1% of their frequencies. The fitted force constants give no imaginary phonon.", "The solution itself came to 0.92 W/(m K), as a mean over directions. That and the figures below may be far off, and count as no values. In our tests, crystals that were too anharmonic mostly came out at 0.4 to 0.9 times their measured conductivities, but CuI at 4 times. The force constants were fitted to the forces in 66 randomly displaced supercells, with Born charges found by perturbation theory with r²SCAN.", "By direction, the solution came to 1.02 W/(m K) in the plane of a and b, and 0.71 along c.", "The heat capacity is 1.52 MJ/(m³ K). In displacements as large as classical thermal motion's, the cubic forces are 31% of the harmonic ones. The strongest bonds set that figure, which says little of a loosely held atom. Over all the modes, most of which carry little heat, the phonons' widths are on average 6.1% of their frequencies, and would be 2.4% without four-phonon scattering. Four-phonon collisions make 20% of the scattering of those that carry the heat.", "Half of the heat is carried by phonons below 38 cm⁻¹, and nine tenths below 91, in a spectrum that reaches 358 and whose widest gap runs from 231 to 338. Half is carried by free paths of over 10 nm, in modes that hold 1.4% of the heat capacity. Half is carried by phonons that are faster than 1.7 km/s, and half by those that live longer than 6.1 ps. These medians follow whichever modes still carry the heat, so more scattering can raise them.", "By frequency, in steps of 20 cm⁻¹ from zero, the shares of the heat are 17, 37, 26, 7, 6 and 4%, with 2% above 120. By branch, counted from the lowest at each wavevector, the first 6 carry 22, 15, 21, 7, 9 and 3%, and the other 48 together 24%.", "These are the 8 modes with the largest shares of the heat on this mesh of 405 wavevectors, each with its number of equivalent wavevectors, its frequency, speed and lifetime, and their joint share: branch 1 at q = (1/9, 0, 0), ×4, 13 cm⁻¹, 1.9 km/s, 54 ps, 4.4%; branch 3 at q = (1/9, 0, 0), ×4, 23 cm⁻¹, 3.5 km/s, 12 ps, 3.3%; branch 3 at q = (0, 0, 1/5), ×2, 14 cm⁻¹, 3.0 km/s, 48 ps, 3.2%; branch 1 at q = (1/9, 0, 1/5), ×8, 14 cm⁻¹, 1.8 km/s, 23 ps, 2.6%; branch 3 at q = (1/9, 0, 1/5), ×8, 28 cm⁻¹, 3.3 km/s, 6.7 ps, 2.6%; branch 3 at q = (1/9, 1/9, 1/5), ×8, 35 cm⁻¹, 2.9 km/s, 8.4 ps, 2.2%; branch 2 at q = (1/9, 0, 1/5), ×8, 16 cm⁻¹, 2.0 km/s, 15 ps, 2.1%; branch 3 at q = (1/9, 1/9, 0), ×4, 31 cm⁻¹, 3.2 km/s, 11 ps, 2.1%. The modes nearest Γ also stand for the longer waves that the mesh misses, so their shares, and those of the lowest frequencies, depend on the mesh. The four-phonon rates are sampled at random, so the lifetime and share of a mode that is scattered mostly that way can be far off.", "It would be 27% higher without four-phonon scattering, 1% higher with one isotope of each element, and the same by relaxation times, which treat every collision as resisting the flow. Tunnelling between modes gives 15% of it, or 0.13 W/(m K), which is left out of the shares of the heat above. Our own correction for the longest sound waves, which phono3py's mesh samples poorly, gives 9% of the conductivity. In grains of 100 nm, whose walls scatter every phonon, it is 0.79 W/(m K), or 86% as much. That includes 0.13 W/(m K) of tunnelling, which was calculated again with the walls' scattering added to the modes' widths. Of the heat in those grains, tunnelling aside, half is carried below 41 cm⁻¹ and nine tenths below 95, and the lowest three branches carry 52%. With tunnelling, the conductivity within such a grain is 0.89 W/(m K) along a, 0.89 along b and 0.59 along c. Tunnelling isn't calculated again for the mean values without four-phonon scattering and with one isotope of each element, but is held at 0.13 W/(m K).", "By the fitted force constants, the lowest optical mode at Γ is 40 cm⁻¹, moving the atoms mostly perpendicular to c, with 57% of its kinetic energy on Se and 30% on Cu; and the lowest mode of the waves that double the cell, at Z, is 23 cm⁻¹, moving the atoms mostly perpendicular to c, with 42% of its kinetic energy on Se, 31% on Cs and 21% on Cu. Under 40 cm⁻¹ the fit can be off by tens of cm⁻¹, and can hide a weak instability. A mode can be low because its atoms are heavy, so these shares needn't show which atom is held most loosely.", "At 600 K its phonons are strongly damped. Heat then also shifts their frequencies, which is left out, and can change the value by a third or more.", "A separate calculation of its harmonic spectrum, by frozen waves, found no imaginary mode at its own wavevectors."]}, "run_times": {"this_property": ["Drawing of randomly displaced supercells: 1 s on 4 vCPUs (AMD EPYC).", "r²SCAN+rVV10 single point, 70 runs: from 17 s (54 atoms, 6 k-points) to 72 s (90 atoms, 8 k-points) on 16 vCPUs (AMD EPYC), summing to 40 min.", "r²SCAN DFPT permittivity and Born charges with their ground state (18 atoms, 32 k-points, further k-points of its own for the field's response): 49 s on 16 vCPUs (AMD EPYC).", "phono3py and FourPhonon, phonon Boltzmann transport with three-phonon scattering and randomly sampled four-phonon processes, after a fit of force constants to given forces (18 atoms, 405 three-phonon q-points): 2.4 min on 16 vCPUs (AMD EPYC).", "Together these used 12 vCPU-hours."]}}